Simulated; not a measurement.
{"formula": "Zr2CBi", "space_group": "R3m", "property": "plasma frequency and Fermi velocity", "method": {"name": "r²SCAN", "program": "The DFT code and BoltzTraP2 26.3.1", "known_error": "In our tests on 28 metals, its plasma frequencies missed the measured ones by 13% in the median and were mostly too high, most of all in the magnets Fe and FeSn, at 1.7 and 2.6 times the measured."}, "notes": ["BoltzTraP2 interpolated the bands from 319 irreducible k-points. The sums over the Fermi surface are at 300 K, without spin–orbit coupling. The plasma frequency is Drude's, unscreened. All electrons are taken to have one mean free path λ, which isn't calculated. Correlations that make electrons heavier are left out."], "structure": {"cell": {"a": 3.46, "c": 21.733}, "sites": [["Zr", "3a", 0, 0, 0], ["Zr", "3a", 0, 0, 0.2218], ["C", "3a", 0, 0, 0.6096], ["Bi", "3a", 0, 0, 0.7785]], "relaxed_in": "r²SCAN", "starting_structure": "a calculated one from the Alexandria database"}, "values": {"plasma_frequency_eV": 4.99, "rms_fermi_velocity_1e5_m_per_s": 6.42, "resistivity_times_mean_free_path_1e-16_ohm_m2": 13.3, "lowest_plasma_frequency_eV": 2.82, "highest_plasma_frequency_eV": 5.78, "resistivity_times_mean_free_path_along_best_axis_1e-16_ohm_m2": 9.93, "resistivity_times_mean_free_path_along_worst_axis_1e-16_ohm_m2": 41.1}, "ground_state": {"method": "r²SCAN", "program": "dft", "energy_above_hull_meV_per_atom": 26, "magnetic_order": "none"}, "notes_on_the_results": {"notes": ["The plasma frequency is 5.78 eV in the ab plane and 2.82 along c, with a root mean square of 4.99. On their own k-mesh, these sums have 0.43 states per eV and atom at the Fermi level.", "The resistivity times λ is 9.93 × 10⁻¹⁶ Ω m² in the ab plane and 41.1 along c, with a harmonic mean of 13.3.", "The remaining notes are on the crystal's structure and ground state.", "Another structure of this formula, one from Alexandria in space group P6_3/mmc, lies 24 meV per atom below the crystal."]}, "run_times": {"this_property": ["r²SCAN single point with band energies, 3 runs (4 atoms, 722 k-points): from 12 s (bands at 132 k-points) to 21 s (bands at 320 k-points) on 4 vCPUs (AMD EPYC), summing to 48 s.", "BoltzTraP2, band interpolation and Boltzmann transport, 2 runs (4 atoms, 4 bands): 7 s (319 irreducible k-points) and 8 s (132 irreducible k-points) on 4 vCPUs (Intel Xeon).", "Together these used 4.2 vCPU-minutes."]}}